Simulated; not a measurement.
{"formula": "La2PdS3", "space_group": "C2/c", "property": "Seebeck coefficient against doping and temperature", "of": {"carriers": "holes"}, "method": {"name": "Boltzmann equation at a constant relaxation time, on r²SCAN's bands with spin–orbit coupling and without rVV10", "program": "The DFT code and BoltzTraP2 26.3.1", "known_error": "In our only tests with gaps over 1 eV in r²SCAN, on three oxides and TiCoSb, whose gaps reach 2.2 eV, it fell short of all 14 measured coefficients, typically by a third."}, "notes": ["BoltzTraP2 interpolated the bands from 266 k-points that symmetry leaves distinct, and misses further points near the edges by about 1 meV.", "Each mass is that of one parabolic band with as many holes and the same conductivity or Seebeck coefficient.", "The values without an axis are for grains of all orientations side by side. In so low a symmetry the axes are the conductivity's principal ones, which are found anew at each doping and temperature.", "While one sign of carrier conducts, the coefficient depends on how the relaxation time changes with energy, and not on its length. The second set of values has scattering in proportion to the density of states, which in doped crystals missed measurements by more, nearly always falling short, and sometimes had the wrong sign.", "The highest power factor is sought among the dopings of 10¹⁷ to 10²¹ per cm³ that give the coefficient the carriers' own sign, and leave the Fermi level within 0.5 eV of the gap.", "Doping only moves the Fermi level in the static crystal's bands, which is crude at 10²¹ per cm³. Phonon drag and polarons are left out, and whether the crystal can be so doped or so heated isn't calculated.", "The remaining notes are on the crystal's structure and ground state.", "The gap in r²SCAN+rVV10 is typically 20 to 30% too narrow, by our tests."], "caution": "Some of these results are doubtful; see the notes after them.", "values": {"net_doping_per_cm3": [1e+18, 1e+19, 1e+20, 1e+21], "seebeck_coefficient_microvolt_per_K": {"300 K": [596, 399, 207, 42], "600 K": [664, 466, 268, 78], "900 K": [692, 499, 301, 106]}, "seebeck_coefficient_with_scattering_by_density_of_states_microvolt_per_K": {"300 K": [543, 347, 166, 31], "600 K": [632, 434, 240, 58], "900 K": [609, 472, 275, 80]}, "seebeck_coefficient_by_axis_microvolt_per_K": {"best conducting": {"300 K": [599, 401, 210, 44], "600 K": [666, 468, 270, 78], "900 K": [694, 499, 301, 103]}, "second": {"300 K": [572, 374, 182, 21], "600 K": [638, 439, 242, 59], "900 K": [671, 483, 286, 108]}, "third": {"300 K": [607, 409, 216, 46], "600 K": [674, 476, 278, 92], "900 K": [694, 520, 323, 140]}}, "conductivity_over_relaxation_time_1e18_per_ohm_m_s": {"300 K": [0.033, 0.33, 3.2, 24], "600 K": [0.027, 0.27, 2.7, 21], "900 K": [0.023, 0.22, 2.2, 17]}, "conductivity_over_relaxation_time_by_axis_1e18_per_ohm_m_s": {"best conducting": {"300 K": [0.083, 0.83, 8.0, 61], "600 K": [0.069, 0.69, 6.8, 53], "900 K": [0.058, 0.57, 5.6, 45]}, "second": {"300 K": [0.012, 0.11, 1.0, 5.0], "600 K": [0.0076, 0.076, 0.72, 4.3], "900 K": [0.0057, 0.056, 0.54, 3.8]}, "third": {"300 K": [0.0056, 0.056, 0.55, 4.5], "600 K": [0.005, 0.049, 0.49, 4.0], "900 K": [0.0044, 0.044, 0.43, 3.7]}}, "undoped_seebeck_coefficient_microvolt_per_K": {"900 K": -343}, "undoped_seebeck_coefficient_with_scattering_by_density_of_states_microvolt_per_K": {"900 K": -698}, "undoped_seebeck_coefficient_by_axis_microvolt_per_K": {"best conducting": {"900 K": -190}, "second": {"900 K": -681}, "third": {"900 K": -519}}, "undoped_conductivity_over_relaxation_time_1e18_per_ohm_m_s": {"900 K": 0.0029}, "undoped_conductivity_over_relaxation_time_by_axis_1e18_per_ohm_m_s": {"best conducting": {"900 K": 0.0057}, "second": {"900 K": 0.002}, "third": {"900 K": 0.0012}}, "undoped_carriers_of_each_sign_per_cm3": {"900 K": 3.4e+16}, "fermi_level_below_the_valence_band_top_eV": {"300 K": [-0.12, -0.06, 0.01, 0.14], "600 K": [-0.29, -0.17, -0.04, 0.13], "900 K": [-0.48, -0.3, -0.12, 0.11]}, "conductivity_mass_in_electron_masses": {"300 K": [0.84, 0.85, 0.88, 1.2], "600 K": [1.0, 1.0, 1.1, 1.4], "900 K": [1.3, 1.3, 1.3, 1.6]}, "seebeck_mass_in_electron_masses": {"300 K": [2.2, 2.2, 2.2, 1.4], "600 K": [1.9, 1.9, 1.8, 1.4], "900 K": [1.6, 1.6, 1.6, 1.3]}, "highest_power_factor_over_relaxation_time_1e10_W_per_m_K2_s": {"300 K": 15, "600 K": 23, "900 K": 27}, "doping_at_that_power_factor_per_cm3": {"300 K": 2e+20, "600 K": 3e+20, "900 K": 4e+20}, "seebeck_coefficient_at_that_power_factor_microvolt_per_K": {"300 K": 165, "600 K": 181, "900 K": 189}, "gap_of_these_bands_eV": 1.29}, "structure": {"cell": {"a": 12.976, "b": 7.177, "c": 7.251, "beta": 116.77}, "sites": [["La", "8f", 0.1434, 0.1957, 0.1595], ["Pd", "4e", 0, 0.507, 0.25], ["S", "4e", 0, 0.9447, 0.25], ["S", "8f", 0.1988, 0.4939, 0.4598]], "relaxed_in": "r²SCAN+rVV10", "starting_structure": "a calculated one from the Alexandria database"}, "ground_state": {"method": "r²SCAN+rVV10", "program": "dft", "energy_above_hull_meV_per_atom": 92, "magnetic_order": "none"}, "notes_on_the_results": {"notes": ["The bands have a gap of 1.29 eV, against a gap of 1.31 eV without spin–orbit coupling. r²SCAN puts empty f bands too low and filled ones too high, so these results would be unreliable if the narrow f bands of La lay near a band edge, which this calculation doesn't tell.", "Within 0.3 eV of their top, the valence bands have maxima at a point near k = (0.01, 0.32, 0) (2 valleys). Here k is in the reciprocal axes of the conventional cell. Valleys with a barrier of under 15 meV between them count as one.", "At 900 K and light doping, the undoped crystal's own electrons and holes shrink the second set's values, which then hang on the gap.", "The undoped values hang on the gap, and the coefficient above all on the assumption that electrons and holes have the same relaxation time. At 900 K they hold only for a perfect crystal, since a real one's defects can outnumber so few carriers. At 300 and 600 K the gap is too wide for the sums to give them."]}, "run_times": {"this_property": ["r²SCAN single point, 2 runs (12 atoms): 14 s (30 k-points) and 25 s (120 k-points) on 4 vCPUs (AMD EPYC).", "r²SCAN single point with band energies (12 atoms, 30 k-points, bands at 76 k-points): 14 s on 16 vCPUs (AMD EPYC).", "r²SCAN single point with band energies (12 atoms, 30 k-points, bands at 13 k-points): 16 s on 4 vCPUs (AMD EPYC).", "r²SCAN+SOC single point with band energies, 3 runs (12 atoms, 30 k-points): from 15 s (bands at 37 k-points) to 50 s (bands at 159 k-points) on 16 vCPUs (AMD EPYC), summing to 92 s.", "BoltzTraP2, band interpolation and Boltzmann transport (12 atoms, 12 bands, 266 irreducible k-points): 6 s on 4 vCPUs (AMD EPYC).", "BoltzTraP2, band interpolation and search for valleys (12 atoms, 12 bands, 266 irreducible k-points): 3 s on 4 vCPUs (AMD EPYC).", "Together these used 33 vCPU-minutes."]}}